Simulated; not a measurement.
{"formula": "LaZrNi2", "space_group": "P4/mmm", "property": "Bader charges", "method": {"name": "r²SCAN, with Bader's analysis of the density", "program": "our DFT code", "known_error": "In our tests on over 100 crystals, our DFT code's and VASP's mean charges of an element differed by 0.01 e in the median, and by about 0.3 e at most, in perchlorates, where our DFT code's match a calculation with all the electrons."}, "notes": ["A Bader charge is not an oxidation state: in a salt it's usually smaller, and in an alloy it also counts how the atoms share the space.", "Our own script averages the atoms' charges, and gives any maximum of the density on a bond between two like atoms of a non-metal or metalloid to those atoms.", "Electrons between the atoms, as in an electride, count as an atom's unless the density has a maximum there."], "structure": {"cell": {"a": 3.277, "c": 7.079}, "sites": [["La", "1a", 0, 0, 0], ["Zr", "1b", 0, 0, 0.5], ["Ni", "2h", 0.5, 0.5, 0.3099]], "relaxed_in": "r²SCAN", "starting_structure": "a calculated one from the Alexandria database"}, "values": {"mean_charges_e": {"La": 1.07, "Zr": 1.44, "Ni": -1.25}, "mean_basin_volumes_Å3": {"La": 22.7, "Zr": 14.2, "Ni": 19.5}}, "ground_state": {"method": "r²SCAN", "program": "our DFT code", "energy_above_hull_meV_per_atom": 84, "magnetic_order": "none"}, "run_times": {"this_property": ["Our DFT code, r²SCAN single point with Bader charges (4 atoms, 2,700 k-points): 28 s on 4 vCPUs (Intel Xeon)."]}}